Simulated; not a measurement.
{"title": "H₂O breaking the Si–N back bond of (*NH)(*O)SiF₂, on amorphous Si₂N₂O with 1.7 NH₂, 3.4 OH and 3.4 NH per nm² (after 1 HF), at site 1", "sort": "cleavage of a back bond", "process": "chemical etching, by neutral molecules or atoms in a vacuum, with no ions, light or solvent", "equation": "(*NH)(*O)SiF₂ + H₂O(g) → (*O)SiF₂(OH) + *NH₂", "notation": "A star marks an atom that is bound to the rest of the solid, a dot a dangling bond, and (g) one molecule or atom in the gas.", "surface": "amorphous Si₂N₂O with 1.7 NH₂, 3.4 OH and 3.4 NH per nm². On the reacting Si atom, F took the place of OH. The surface had already been through (*NH)₂(*O)SiF + HF(g) → (*NH)(*O)SiF₂ + *NH₂. Each earlier step gave the lowest such product that a search found, whatever its barrier. The values are those of this slab's site 1 alone, and a glass's other sites can differ widely, even with the same formula.", "molecules": ["H₂O, water"], "series": [{"series": "A molecule breaks one of a surface atom's bonds (the proton's relay: none; the surface: amorphous Si₂N₂O with 1.7 NH₂, 3.4 OH and 3.4 NH per nm²; the site: 1; the bond: to *NH (a back bond); the atom's end groups: F₂; the atom's bonds to the solid: 2; the earlier steps: 1 × HF)", "what_changes": "the etchant", "here": "H₂O"}, {"series": "A molecule breaks one of a surface atom's bonds (the etchant: H₂O; the proton's relay: none; the surface: amorphous Si₂N₂O with 1.7 NH₂, 3.4 OH and 3.4 NH per nm²; the site: 1; the atom's end groups: F₂; the atom's bonds to the solid: 2; the earlier steps: 1 × HF; the kind of bond: one to the solid)", "what_changes": "the bond", "here": "to *NH (a back bond)"}, {"series": "A molecule breaks one of a surface atom's bonds (the etchant: H₂O; the proton's relay: none; the atom's end groups: F₂; the atom's bonds to the solid: 2; the earlier steps: 1 × HF; the kind of bond: one to the solid)", "what_changes": "the surface and its site, and where an atom has unlike bonds the one that breaks", "here": "amorphous Si₂N₂O with 1.7 NH₂, 3.4 OH and 3.4 NH per nm²; site 1; (*NH)(*O)SiF₂; bond to *NH (a back bond)"}, {"series": "A molecule breaks one of a surface atom's bonds (the etchant: H₂O; the proton's relay: none; the surface: amorphous Si₂N₂O with 1.7 NH₂, 3.4 OH and 3.4 NH per nm²; the site: 1; the atom's end groups at first: F; the kind of bond: one to the solid; the earlier steps' gas: HF)", "what_changes": "the number of earlier steps on that atom, and where an atom has unlike bonds the one that breaks", "here": "1, (*NH)(*O)SiF₂, bond to *NH (a back bond)"}], "method": {"slab": "The slab was cut from a glass that learned NEP potentials quenched from the melt, and that r²SCAN+rVV10 relaxed to zero stress. Its lower part is held, and the cut bonds there are capped with H. The learned PET-MAD-S 1.6 annealed both the glass and the slab's top, and r²SCAN+rVV10 then chose among several forms. For this record DFT relaxed all but the 43 held atoms of the slab's 116 (Si₃₅N₃₈H₂₄O₁₇F₂), in a periodic cell of 10.92 by 10.79 Å at 90° (1.18 nm²) that is 25 Å high. The cell's sides and the held atoms' places were set beforehand, with our DFT code, another plane-wave PAW code.", "dft": "Plane-wave PAW DFT in VASP 6.6.1, with a cutoff of 500 eV, the Γ point alone, Gaussian smearing of 0.01 eV and a dipole correction. Each gas is one molecule in a box, at the same cutoff. The PAW datasets are VASP's F_GW_new, H_GW, N_GW_new, O_GW_new and Si, whose projectors are applied in real space on slabs. Structures were converged on r²SCAN+rVV10's own forces, to 0.03 eV/Å unless a doubt says otherwise, by our optimiser, in which a learned potential only chooses the next point. Each energy is then a single point from a fresh start, with its total moment held at a whole number. Where a closed shell on a slab had orbitals that polarise easily, or a narrow gap, a start with opposed moments was tried too, and a triplet if that won, if the gap was narrow or, in r²SCAN+rVV10, if one atom had filled and empty levels close together. A molecule with a small gap was tried at other total moments. Other methods began from r²SCAN+rVV10's moments, and on a slab kept an open shell's total. The lowest state is given, and that search can miss a lower one. The values in HSE06-D3(BJ), rev-vdW-DF2 and RPBE are such single points on r²SCAN+rVV10's structures, and not those methods' own minima or saddles. RPBE has no dispersion term, so can put a state that dispersion binds, as it does a large adsorbed molecule, far too high. Short launches in RPBE start each run, seed its spins, and print the charges of r²SCAN+rVV10's orbitals, which they then hold still. Their energies and forces, of which VASP can warn, aren't used. HSE06's exact exchange is on VASP's coarser grid (PRECFOCK = Fast), which by an estimate puts about 1% of such cases off by 0.02 to 0.05 eV, or over 10% of a small value.", "search": "Paths were searched with the potential PET-MAD (PET-MAD-S 1.6, learned from r²SCAN without spin), with D3(BJ) added. From 1 choice of reacting atoms it relaxed 173 poses with the bonds half made, tried to climb from 29 of them to saddles, and drove the bonds from 42 other starts, and found 71 paths, repeats included. 3 of the lowest paths were then tried in DFT. The record gives one that runs downhill from the gas if there is one, and otherwise the lowest, preferring those without side reactions. Each saddle has a negative curvature in DFT, and was followed down on both sides. A lower path, or another reaction altogether, may exist. Any barrier between the gas and the path's start wasn't searched for in DFT. Beside those counts, a second search from 34 new starts, with another learned potential, offered DFT no further path. The lowest product was also sought by a second search, from new starts. DFT also relaxed an adsorbed form that an earlier search had met on this surface, for this step or another. That gave the adsorbed complex.", "zero_point_terms": "They are harmonic, from the vibrations of 10 atoms at and around the reacting bonds, with all the others held. DFT's are from central differences of 0.03 Å, which soften the turning of an X–H, so that a free H₂'s or HF's reads up to about 200i cm⁻¹. "}, "known_errors": ["Where 17 saddles from the same search were set against experiments, mostly for small molecules on silicon and metals, r²SCAN+rVV10's energy from the gas was off by 0.38 eV on average (70% of their mean size), and too low in 16. Against seven measured activation energies of eliminations from silanes, halodisilanes and germanes in the gas, r²SCAN+rVV10 with zero-point terms was off by 0.18 eV on average (8%), and missed our mark on the changes between like reactions (0.28 eV off, or about 100% of their mean size). On those molecules ωB97M-V (7%) and CCSD(T) (5%) met our marks. The highest step of one atom's removal didn't predict the measured activation energies of eight whole etches of Si and SiO₂, and missed our mark. Three of those, all by halogens or their atoms, had a stage for which no path to a stable product was found, and the other five were off by 0.8 eV on average (about 80%). These checks, and any counts of repeated searches, are from calculations in our DFT code, another code. The quickest 26 of 28 steps that were searched afresh in both codes had the same sort of outcome, though in one a search found only a part of the path. Their r²SCAN+rVV10 barriers and other energies differed by a mean 0.018 eV (under 2%), and by at most 0.05 eV but for two reaction energies (0.13 and 0.28 eV), whose searches probably found different products. The other 2 weren't compared.", "In a random 44 steps with a whole barrier, a harder search from another seed moved that by a mean 0.04 eV (3%), and lowered no highest saddle by over 0.05 eV, but in two it found only a barrier 0.3 or 0.5 eV (5 or 48%) higher. Of eight with a partial or stray path, it lowered one by 1.05 eV (75% of those barriers' mean). Of 11 with no barrier, it gave a saddle in one. ", "Energies are electronic ones, extrapolated to no smearing, with no zero-point, thermal or entropy terms and no spin–orbit coupling. They hold for this slab and coverage, and the slab's size wasn't varied for this case.", "A surface that earlier steps prepared may not be in its lowest form. "], "doubts": ["This is one patch of 1.2 nm² of one glass, whose sites differ from each other and from other patches'. Its top has tetrahedra that share an edge, which may be unusually reactive."], "reacting_bonds": {"mechanism_searched": "The reacting Si atom gains OH, and the N atom from which it parts gains H.", "site_and_mechanism": "directly", "bonds_to_form": ["Si82–O117", "N85–H118"], "bonds_to_break": ["O117–H118", "Si82–N85"]}, "outcome": "The path reached no stable product. The atoms had to be dragged into the product's bonding, and fell out of it when they were let go. Any saddle among the states only leads to an intermediate on the way. But a separate search did find a product that holds, to which no path is given. Its path passes a lower adduct in which the bond stays as a dative one (intermediate 1), and like steps that are written as additions stop at that adduct.", "values": [{"quantity": "barrier", "definition": "The path reached no stable product, so the barrier is unknown.", "eV": null}, {"quantity": "adsorption energy", "definition": "The energy of the adsorbed complex less that of the reactants apart. It's negative where the gas binds, before it reacts. Only places near the reacting sites were searched.", "eV": {"r²SCAN+rVV10": -0.69, "HSE06-D3(BJ)": -0.66, "rev-vdW-DF2": -0.65, "RPBE": -0.25}, "agreement": "The slab's 3 methods with dispersion agree on the sign, and span 0.04 eV, or 6% of r²SCAN+rVV10's value. RPBE, without dispersion, has the same sign as r²SCAN+rVV10.", "zero_point_term_to_add_eV": {"r²SCAN+rVV10": 0.1}}, {"quantity": "reaction energy to the lowest product found", "definition": "The same equation's energy, to the lowest product of a separate search over sites and conformers, which a learned potential proposed and DFT relaxed. No path to that product was calculated. Its route or site: directly. In it Si82 is bonded to F114, F115, O117 and O69; N85 is bonded to H99, H118 and Si73; O117 is bonded to H119 and Si82; H118 is bonded to N85.", "eV": {"r²SCAN+rVV10": 0.55, "HSE06-D3(BJ)": 0.7, "rev-vdW-DF2": 0.6, "RPBE": 1.09}, "agreement": "The slab's 3 methods with dispersion agree on the sign, and span 0.15 eV, or 27% of r²SCAN+rVV10's value. RPBE, without dispersion, has the same sign as r²SCAN+rVV10."}], "notes": ["No rate is given, since the barrier or the vibrations that were calculated don't support one."], "states": {"about": "All of these are r²SCAN+rVV10's, unless a key names another method. An atom's number is its place in the cell, and a bonded neighbour is any atom within about 1.3 times the sum of the covalent radii, which at a saddle can be a mere contact. Energies count from the surface before the step, with any arriving gas far away. An imaginary wavenumber is from DFT's curvature along a direction that the optimiser's model gave, so its size is roughly a lower limit. Stiff vibrations are the harmonic ones above 1300 cm⁻¹, of the atoms around the reacting bonds alone. A slab's gap and edges are those of the whole thin slab at its k-points, surface states and underside included, so they aren't the material's own. Where a molecule has no bound empty level, its LUMO is a state of its box. The dipole is the whole cell's, and is positive where its positive end is on top. Bader's charges are from VASP's smooth valence density, in basins that critic2 found, and in tests lay up to 0.23 e from those of our DFT code (about 6% of Si's, and 10% of H's). ", "in_order": [{"state": "the surface before the step", "is": "a minimum", "lengths_Å": {"Si82–N85": 1.68}, "stiff_vibrations_per_cm": [3520], "bonded_neighbours_Å": {"Si82": "F115 1.58, F114 1.60, O69 1.62, N85 1.68", "N85": "H99 1.02, Si82 1.68, Si73 1.72"}, "bader_charges_e": {"Si82": 3.23, "N85": -1.99}, "gap_eV": {"r²SCAN+rVV10": 4.4, "HSE06-D3(BJ)": 5.14}, "band_edges_from_the_vacuum_eV": {"r²SCAN+rVV10": {"highest_filled": -5.5, "lowest_empty": -1.1}, "HSE06-D3(BJ)": {"highest_filled": -6.16, "lowest_empty": -1.03}}, "dipole_e_Å": -0.05, "angles_deg": {"Si82–N85–Si73": 134}}, {"state": "the arriving gas", "is": "a molecule of H₂O", "lengths_Å": {"O117–H118": 0.96}, "stiff_vibrations_per_cm": [1629, 3778, 3882], "bonded_neighbours_Å": {"O117": "H118 0.96, H119 0.96", "H118": "O117 0.96"}, "bader_charges_e": {"O117": -1.25, "H118": 0.62}, "homo_lumo_gap_eV": {"r²SCAN+rVV10": 7.19, "HSE06-D3(BJ)": 7.95}}, {"state": "the adsorbed complex", "is": "a minimum off the path, the lowest that was found with the gas whole, which may lie at another site", "energy_eV": -0.69, "lengths_Å": {"O117–H118": 0.99, "H118–O102": 1.66, "O117–H105": 1.8}, "stiff_vibrations_per_cm": [1642, 3242, 3534, 3829], "bonded_neighbours_Å": {"O102": "H103 0.99, Si73 1.66", "H105": "O104 0.98", "O117": "H119 0.96, H118 0.99", "H118": "O117 0.99"}, "bader_charges_e": {"O102": -1.51, "H105": 0.68, "O117": -1.3, "H118": 0.68, "sum over the atoms from the gas": 0.0}, "gap_eV": {"r²SCAN+rVV10": 4.4, "HSE06-D3(BJ)": 5.07}, "dipole_e_Å": 0.09}, {"state": "the path's start", "is": "a minimum", "energy_eV": -0.55, "lengths_Å": {"Si82–O117": 4.12, "N85–H118": 2.97, "O117–H118": 0.97, "Si82–N85": 1.68}}, {"state": "the saddle", "is": "a saddle", "energy_eV": 0.81, "lengths_Å": {"Si82–O117": 1.91, "N85–H118": 1.33, "O117–H118": 1.19, "Si82–N85": 1.85}, "angles_deg": {"H118–O117–Si82": 76, "N85–Si82–O117": 75, "O117–H118–N85": 131, "Si82–N85–H118": 76}, "imaginary_wavenumber_per_cm": 1072, "stiff_vibrations_per_cm": [1474, 1851, 3455, 3806], "bonded_neighbours_Å": {"Si82": "F115 1.64, F114 1.65, O69 1.73, O117 1.91, N85 1.85, N81 2.15", "N85": "H99 1.02, H118 1.33, Si73 1.72, Si82 1.85", "O117": "H119 0.96, H118 1.19, Si82 1.91", "H118": "O117 1.19, N85 1.33"}, "bader_charges_e": {"Si82": 3.24, "N85": -1.88, "O117": -1.35, "H118": 0.58, "sum over the atoms from the gas": -0.13}, "gap_eV": {"r²SCAN+rVV10": 4.44, "HSE06-D3(BJ)": 5.24}, "dipole_e_Å": -0.25, "other_bonds_since_the_reactants": "N81–Si82 formed"}, {"state": "intermediate 1", "is": "a minimum", "energy_eV": 0.09, "lengths_Å": {"Si82–O117": 1.72, "N85–H118": 1.02, "O117–H118": 1.98, "Si82–N85": 1.93}, "other_bonds_since_the_reactants": "N81–Si82 formed"}, {"state": "the path's end", "is": "no minimum, but the point to which the atoms were dragged", "energy_eV": 0.6, "lengths_Å": {"Si82–O117": 1.71, "N85–H118": 1.01, "O117–H118": 2.12, "Si82–N85": 2.4}, "other_bonds_since_the_reactants": "N81–Si82 formed"}]}, "structures": {"about": "Positions in Å of the reacting groups and the atoms that hold them, with the vacuum along +z. The minima and saddles are r²SCAN+rVV10's. The slab is periodic in its plane, so two bonded atoms may be printed a cell apart.", "the path's start": "O69 3.38 4.87 14.13; Si73 1.41 7.59 14.76; N81 0.36 4.52 15.23; Si82 3.24 5.25 15.70; N85 2.38 6.69 15.86; H99 1.99 6.80 16.80; F114 4.72 5.46 16.27; F115 2.72 4.11 16.67; O117 -0.30 6.37 17.50; H118 -0.28 7.24 17.06; H119 -1.15 5.98 17.22", "the saddle": "O69 3.07 4.72 14.22; Si73 1.36 7.65 14.75; N81 0.49 4.67 15.26; Si82 2.54 4.86 15.86; N85 2.26 6.68 15.84; H99 3.09 7.17 16.17; F114 4.06 5.00 16.48; F115 2.33 3.27 16.20; O117 1.81 5.26 17.57; H118 1.70 6.28 16.98; H119 1.04 4.76 17.88"}, "run_times": ["r²SCAN+rVV10 relaxation in VASP, with the learned potential PET-MAD choosing the steps (114 atoms): 455 s on 16 vCPUs (AMD EPYC).", "r²SCAN+rVV10 single point in VASP, after a rough start in RPBE, 17 runs (114 to 119 atoms): 161 to 285 s each on 32 vCPUs (AMD EPYC, Intel Xeon).", "search for the lowest product with the learned potential PET-MAD and D3(BJ), 2 runs (116 to 119 atoms): 556 to 592 s each on 16 vCPUs (AMD EPYC).", "r²SCAN+rVV10 relaxation in VASP, with the learned potential PET-MAD choosing the steps, 12 runs (114 to 119 atoms): 181 to 696 s each on 32 vCPUs (AMD EPYC, Intel Xeon).", "r²SCAN+rVV10 relaxation of a molecule in VASP, with the learned potential PET-MAD choosing the steps, 2 runs (2 to 3 atoms): 79 to 112 s each on 8 vCPUs (AMD EPYC).", "r²SCAN+rVV10 single point of a molecule in VASP, after a rough start in RPBE, 2 runs (2 to 3 atoms): 91 to 94 s each on 8 vCPUs (AMD EPYC).", "relaxations with the learned potential PET-MAD and D3(BJ) (116 atoms): 571 s on 8 vCPUs (AMD EPYC).", "search for the step's paths with the learned potential PET-MAD and D3(BJ) (119 atoms): 6,901 s on 16 vCPUs (AMD EPYC).", "starts for a second search with the learned potential PET-MAD and D3(BJ) (119 atoms): 534 s on 8 vCPUs (AMD EPYC).", "searches for saddles and their ends with a learned potential, and not DFT (119 atoms): 114 s on one shared H100.", "r²SCAN+rVV10 search for saddles and their ends in VASP, with the learned potential PET-MAD choosing the steps (119 atoms): 5,287 s on 32 vCPUs (AMD EPYC).", "first guesses at the step's saddles with the learned potential PET-MAD and D3(BJ) (119 atoms): 458 s on 16 vCPUs (AMD EPYC).", "relaxations with a learned potential, and not DFT (119 atoms): 74 s on one shared H100.", "checks of the proposed structures with the learned potential PET-MAD and D3(BJ) (119 atoms): 27 s on 8 vCPUs (Intel Xeon).", "rev-vdW-DF2 single point in VASP, after a rough start in RPBE, 4 runs (116 to 119 atoms): 155 to 174 s each on 16 vCPUs (AMD EPYC, Intel Xeon).", "RPBE single point in VASP, after a rough start in RPBE, 4 runs (116 to 119 atoms): 116 to 159 s each on 16 vCPUs (AMD EPYC, Intel Xeon).", "HSE06-D3(BJ) single point in VASP, after a rough start in RPBE, 4 runs (116 to 119 atoms): 193 to 522 s each on 32 vCPUs (AMD EPYC).", "rev-vdW-DF2 single point of a molecule in VASP, after a rough start in RPBE (3 atoms): 38 s on 8 vCPUs (Intel Xeon).", "RPBE single point of a molecule in VASP, after a rough start in RPBE (3 atoms): 19 s on 8 vCPUs (Intel Xeon).", "HSE06-D3(BJ) single point of a molecule in VASP, after a rough start in RPBE (3 atoms): 25 s on 8 vCPUs (Intel Xeon).", "r²SCAN+rVV10 force constants by finite differences in VASP, 3 runs (116 to 119 atoms): 1,756 to 3,444 s each on 32 vCPUs (AMD EPYC, Intel Xeon).", "r²SCAN+rVV10 force constants by finite differences in VASP (3 atoms): 425 s on 8 vCPUs (Intel Xeon)."]}